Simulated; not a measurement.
{"formula": "SrCa(CO3)2", "space_group": "Pmc2_1", "property": "Seebeck coefficient against doping and temperature", "of": {"carriers": "electrons"}, "method": {"name": "Boltzmann equation at a constant relaxation time, on r²SCAN's bands with spin–orbit coupling", "program": "The DFT code and BoltzTraP2 26.3.1", "known_error": "In our only tests with gaps over 1 eV in r²SCAN, on three oxides and TiCoSb, whose gaps reach 2.2 eV, it fell short of all 14 measured coefficients, typically by a third."}, "notes": ["BoltzTraP2 interpolated the bands from 106 k-points that symmetry leaves distinct, and misses further points near the edges by about 1 meV.", "Each mass is that of one parabolic band with as many electrons and the same conductivity or Seebeck coefficient.", "The values without an axis are for grains of all orientations side by side.", "While one sign of carrier conducts, the coefficient depends on how the relaxation time changes with energy, and not on its length. The second set of values has scattering in proportion to the density of states, which in doped crystals missed measurements by more, nearly always falling short, and sometimes had the wrong sign.", "Doping only moves the Fermi level in the static crystal's bands, which is crude at 10²¹ per cm³. Phonon drag and polarons are left out, and whether the crystal can be so doped or so heated isn't calculated.", "The remaining notes are on the crystal's structure and ground state.", "The gap in r²SCAN is typically 20 to 30% too narrow, by our tests."], "structure": {"cell": {"a": 5.246, "b": 6.393, "c": 7.343}, "sites": [["Sr", "2a", 0, 0.1115, 0], ["Ca", "2b", 0.5, 0.4823, 0.2947], ["C", "2a", 0, 0.4139, 0.5835], ["C", "2b", 0.5, 0.0383, 0.3222], ["O", "2a", 0, 0.2436, 0.6702], ["O", "2b", 0.5, 0.1504, 0.881], ["O", "4c", 0.211, 0.4923, 0.041], ["O", "4c", 0.2884, 0.1372, 0.2967]], "relaxed_in": "r²SCAN", "starting_structure": "a calculated one from the Materials Project"}, "values": {"net_doping_per_cm3": [1e+18, 1e+19, 1e+20, 1e+21], "seebeck_coefficient_microvolt_per_K": {"300 K": [-517, -320, -143, -58], "600 K": [-630, -432, -244, -102], "900 K": [-701, -503, -309, -138]}, "seebeck_coefficient_with_scattering_by_density_of_states_microvolt_per_K": {"300 K": [-461, -266, -85, -4], "600 K": [-549, -351, -159, -15], "900 K": [-614, -416, -221, -50]}, "seebeck_coefficient_by_axis_microvolt_per_K": {"a": {"300 K": [-521, -325, -149, -59], "600 K": [-637, -439, -251, -103], "900 K": [-705, -507, -313, -138]}, "b": {"300 K": [-528, -330, -149, -57], "600 K": [-639, -442, -253, -112], "900 K": [-713, -515, -321, -152]}, "c": {"300 K": [-510, -314, -135, -57], "600 K": [-620, -423, -235, -99], "900 K": [-692, -495, -301, -132]}}, "conductivity_over_relaxation_time_1e18_per_ohm_m_s": {"300 K": [0.027, 0.26, 2.4, 15], "600 K": [0.02, 0.2, 1.9, 13], "900 K": [0.014, 0.14, 1.3, 10]}, "conductivity_over_relaxation_time_by_axis_1e18_per_ohm_m_s": {"a": {"300 K": [0.034, 0.34, 3.2, 22], "600 K": [0.027, 0.27, 2.6, 18], "900 K": [0.019, 0.19, 1.9, 14]}, "b": {"300 K": [0.0086, 0.087, 0.84, 5.6], "600 K": [0.007, 0.07, 0.67, 4.8], "900 K": [0.0052, 0.051, 0.5, 3.9]}, "c": {"300 K": [0.037, 0.37, 3.3, 18], "600 K": [0.026, 0.26, 2.4, 15], "900 K": [0.017, 0.17, 1.7, 12]}}, "fermi_level_above_the_conduction_band_bottom_eV": {"300 K": [-0.09, -0.03, 0.05, 0.2], "600 K": [-0.25, -0.13, 0.0, 0.17], "900 K": [-0.45, -0.27, -0.09, 0.12]}, "conductivity_mass_in_electron_masses": {"300 K": [1.1, 1.1, 1.2, 1.9], "600 K": [1.4, 1.4, 1.5, 2.2], "900 K": [2.0, 2.0, 2.1, 2.8]}, "seebeck_mass_in_electron_masses": {"300 K": [1.2, 1.2, 1.2, 2.0], "600 K": [1.4, 1.4, 1.5, 1.9], "900 K": [1.7, 1.7, 1.7, 1.8]}, "highest_power_factor_over_relaxation_time_1e10_W_per_m_K2_s": {"300 K": 5.6, "600 K": 15, "900 K": 20}, "doping_at_that_power_factor_per_cm3": {"300 K": 6e+20, "600 K": 5e+20, "900 K": 6e+20}, "seebeck_coefficient_at_that_power_factor_microvolt_per_K": {"300 K": -71, "600 K": -139, "900 K": -172}, "with_a_coefficient_of_at_least_100_microvolt_per_K": {"highest_power_factor_over_relaxation_time_1e10_W_per_m_K2_s": {"300 K": 5.0}, "doping_at_that_power_factor_per_cm3": {"300 K": 1e+20}, "seebeck_coefficient_at_that_power_factor_microvolt_per_K": {"300 K": -134}}, "gap_of_these_bands_eV": 5.49}, "ground_state": {"method": "r²SCAN", "program": "dft", "energy_above_hull_meV_per_atom": 3, "magnetic_order": "none"}, "notes_on_the_results": {"notes": ["The bands have a gap of 5.49 eV, against a gap of 5.50 eV without spin–orbit coupling.", "Within 0.3 eV of their bottom, the conduction bands have minima at Γ (one valley), at Γ (one valley, 0.14 eV higher) and at the zone-boundary point k = (0.5, 0.5, 0) (one valley, 0.30 eV higher). Here k is in the reciprocal axes of the conventional cell. Valleys with a barrier of under 15 meV between them count as one.", "The highest power factor is sought among the dopings of 10¹⁷ to 10²¹ per cm³ that give the coefficient the carriers' own sign, and leave the Fermi level within 0.5 eV of the gap. At 300 K its coefficient is under 100 μV/K in size, so the carriers' own conduction of heat would leave a poor thermoelectric."]}, "run_times": {"this_property": ["r²SCAN+SOC single point with band energies, 3 runs (20 atoms, 54 k-points): from 17 s (bands at 4 k-points) to 50 s (bands at 95 k-points) on 16 vCPUs (AMD EPYC), summing to 98 s.", "BoltzTraP2, band interpolation and Boltzmann transport (20 atoms, 24 bands, 106 irreducible k-points): 6 s on 4 vCPUs (Intel Xeon).", "BoltzTraP2, band interpolation and search for valleys (20 atoms, 24 bands, 106 irreducible k-points): 2 s on 4 vCPUs (Intel Xeon).", "Together these used 27 vCPU-minutes."]}}